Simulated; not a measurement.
{"formula": "RaHfAs2", "space_group": "R-3m", "property": "band gap", "method": {"name": "HSE06, without phonons or spin–orbit coupling, but for the values that name the coupling", "program": "dft", "known_error": "In our tests HSE06 closed several narrow gaps, of up to 0.3 eV, and an optical one of 0.75 eV. A zero can also be false where the real crystal has a lower symmetry."}, "notes": ["The remaining notes are on the crystal's structure and ground state.", "Nearly all the compounds of Ra from which the hull is built are copies of like elements' compounds, so a missing competing phase is likelier than usual."], "structure": {"cell": {"a": 4.093, "c": 22.644}, "sites": [["Ra", "3a", 0, 0, 0], ["Hf", "3b", 0, 0, 0.5], ["As", "6c", 0, 0, 0.2302]], "relaxed_in": "r²SCAN+rVV10", "starting_structure": "a guess, made by putting other elements into another crystal's structure, with its cell estimated from like compounds, by learned potentials and a fit to DFT's volumes"}, "values": {"band_gap_eV": 0.0, "band_gap_with_spin_orbit_eV": 0.0}, "ground_state": {"method": "r²SCAN+rVV10", "program": "dft", "energy_above_hull_meV_per_atom": 24, "band_gap_eV": 0.0, "band_gap_with_spin_orbit_eV": 0.0, "magnetic_order": "none"}, "notes_on_the_results": {"notes": ["The valence and conduction bands overlap, by at least 0.52 eV.", "When HSE06 is made self-consistent with spin–orbit coupling, any gap is still under 0.05 eV."]}, "run_times": {"this_property": ["HSE06 single point with band energies (4 atoms, 196 k-points, bands at 2 k-points): 34 s on 16 vCPUs (Intel Xeon).", "HSE06+SOC single point with band energies (4 atoms, 196 k-points, bands at 1 k-point): 2.0 h on 32 vCPUs (Intel Xeon).", "Together these used 63 vCPU-hours."]}}